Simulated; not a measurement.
{"formula": "BaAg4S3", "space_group": "Cmcm", "property": "electric field gradients and quadrupole couplings", "method": {"name": "r²SCAN", "program": "dft", "known_error": "In our tests on 74 crystals, 83 quadrupole couplings of various elements lay typically 10% from the measured ones, and within 25% four times in five, though small ones can be far off."}, "notes": ["The gradients are for atoms at rest. Vzz is the tensor's principal value of largest size. A coupling is the size of eQVzz/h, for the isotope's tabulated quadrupole moment Q (Stone, IAEA, INDC(NDS)-0833, 2021). A site's number counts its element's sites in the structure's order.", "The remaining notes are on the crystal's structure and ground state.", "r²SCAN puts Cu's and Ag's filled d levels too high, so such a compound's gap is typically 0.6 to 1.1 eV too narrow, and can close."], "caution": "Some of these results are doubtful; see the notes after them.", "values": {"sites": {"Ag1": {"Vzz_1e21_V_per_m2": -7.54, "asymmetry": 0.54}, "Ag2": {"Vzz_1e21_V_per_m2": 12.5, "asymmetry": 0.63}, "Ba": {"Vzz_1e21_V_per_m2": -5.48, "asymmetry": 0.68, "isotope": "137Ba", "quadrupole_coupling_size_MHz": 31.3, "highest_NQR_line_MHz": 16.8}, "S1": {"Vzz_1e21_V_per_m2": -7.83, "asymmetry": 0.67, "Vzz_axis": "along b", "isotope": "33S", "quadrupole_coupling_size_MHz": 13.1, "highest_NQR_line_MHz": 7.04}, "S2": {"Vzz_1e21_V_per_m2": -5.68, "asymmetry": 0.88, "Vzz_axis": "at 59° to its shortest bond (to Ag)", "isotope": "33S", "quadrupole_coupling_size_MHz": 9.53, "highest_NQR_line_MHz": 5.34}}}, "structure": {"cell": {"a": 4.302, "b": 14.518, "c": 11.358}, "sites": [["Ag", "8f", 0, 0.0036, 0.128], ["Ag", "8f", 0, 0.3897, 0.5222], ["Ba", "4c", 0, 0.2553, 0.25], ["S", "4c", 0, 0.5825, 0.25], ["S", "8f", 0, 0.1606, 0.5687]], "relaxed_in": "r²SCAN", "starting_structure": "a guess, made by putting other elements into another crystal's structure, and relaxing or resizing it with learned potentials"}, "ground_state": {"method": "r²SCAN", "program": "dft", "energy_above_hull_meV_per_atom": 33, "magnetic_order": "none"}, "notes_on_the_results": {"notes": ["By Löwdin's projections, S1's p orbital along the axis of Vzz holds 1.74 electrons, and the two across it 1.61 each on average; S2's p orbital along the axis of Vzz holds 1.71 electrons, and the two across it 1.59 each on average. These counts move charge from anions to cations, so they compare only between sites with like neighbours, and to about 0.03 electron. In our tests an imbalance of under 0.2 electron followed the gradient poorly.", "Where the asymmetry is near 1, Vzz's sign and axis say little."]}, "run_times": {"this_property": ["r²SCAN single point with electric field gradients (16 atoms, 120 k-points): 20 s on 4 vCPUs (AMD EPYC).", "r²SCAN single point (16 atoms, 120 k-points): 29 s on 4 vCPUs (AMD EPYC).", "Together these used 3.3 vCPU-minutes."]}}